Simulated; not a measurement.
{"formula": "Mn2AlB2", "space_group": "P4/mbm", "property": "electric field gradients and quadrupole couplings", "method": {"name": "r²SCAN", "program": "dft", "known_error": "In our tests on 74 crystals, none a known magnet or with a U, 83 quadrupole couplings lay typically 10% from the measured ones, but small ones can be far off, and in four salts with nearly degenerate d orbitals Fe's Mössbauer splittings were mostly 1.6 to 3 times too large."}, "notes": ["The gradients are for atoms at rest. Vzz is the tensor's principal value of largest size. A coupling is the size of eQVzz/h, for the isotope's tabulated quadrupole moment Q (Stone, IAEA, INDC(NDS)-0833, 2021).", "The gradients are those of the magnetic state, whose order, uneven filling of the orbitals or slight distortion can give a site a gradient or an asymmetry that the structure's symmetry forbids. Where it makes a site's atoms differ, the largest is given. An NQR line leaves out the hyperfine field of that order, which would split it.", "The remaining notes are on the crystal's structure and ground state.", "r²SCAN can give a metal moments that are too large, or that the real one lacks, and can choose the wrong order."], "caution": "Some of these results are doubtful; see the notes after them.", "structure": {"cell": {"a": 5.583, "c": 2.814}, "sites": [["Mn", "4g", 0.1704, 0.6704, 0], ["Al", "2b", 0, 0, 0.5], ["B", "4h", 0.3857, 0.8857, 0.5]], "relaxed_in": "r²SCAN", "starting_structure": "a calculated one from the Alexandria database"}, "values": {"sites": {"Mn": {"Vzz_1e21_V_per_m2": -2.81, "asymmetry": 0.85, "isotope": "55Mn", "quadrupole_coupling_size_MHz": 22.4, "highest_NQR_line_MHz": 6.07}, "Al": {"Vzz_1e21_V_per_m2": 0.07, "asymmetry": 0.0, "Vzz_axis": "along c", "isotope": "27Al", "quadrupole_coupling_size_MHz": 0.245, "highest_NQR_line_MHz": 0.074}, "B": {"Vzz_1e21_V_per_m2": -0.1, "asymmetry": 0.99, "isotope": "11B", "quadrupole_coupling_size_MHz": 0.095, "highest_NQR_line_MHz": 0.055}}}, "ground_state": {"method": "r²SCAN", "program": "dft", "energy_above_hull_meV_per_atom": 39, "magnetic_order": "antiferromagnetic"}, "notes_on_the_results": {"notes": ["By Löwdin's projections, Al's p orbital along the axis of Vzz holds 0.79 electrons, and the two across it 0.68 each on average. These counts move charge from anions to cations, so they compare only between sites with like neighbours, and to about 0.03 electron. In our tests an imbalance of under 0.2 electron followed the gradient poorly.", "At Mn and B, a coarser mesh of k-points may change the gradient by up to a quarter, or by 0.04 × 10²¹ V/m² where it is small.", "Where the asymmetry is near 1, Vzz's sign and axis say little.", "The remaining notes are on the crystal's structure and ground state.", "The crystal lies 39 meV per atom above another structure of this formula, a measured one (COD 1534243) in space group Cmmm."]}, "run_times": {"this_property": ["r²SCAN single point with electric field gradients, 2 runs (20 atoms, spin-polarised): 33 s (490 k-points) and 57 s (1,024 k-points) on 16 vCPUs (AMD EPYC).", "r²SCAN single point (20 atoms, 490 k-points, spin-polarised): 36 s on 16 vCPUs (AMD EPYC).", "Together these used 34 vCPU-minutes."]}}